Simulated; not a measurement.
{"material": "amorphous SiO₂/largely crystalline HfO₂ with an oxide layer of Sn, at 10.9×10¹⁴ cations/cm²", "family": "thinner and thicker dipole layers between amorphous silica and largely crystalline hafnia", "design": {"dopant": "Sn", "codopant": null, "share": 50, "cations": 12}, "added_cations_1e14_per_cm2": {"Sn": 10.88}, "method": "Learned potentials made this structure. NEP89 quenched the two films, and PET-MAD relaxed them, and then, with every mass set to 25 u, melted the middle of the stack at 5000 K, held it at 3200 K for 4.5 ps, cooled it to 1400 K in 9 ps and then to 100 K, and relaxed it. r²SCAN at 500 eV (PAW, Γ point, dipole correction) then relaxed it for up to 12 steps, towards 0.12 eV/Å. Atoms tagged 0 stayed where the potentials put them, and those tagged 2 moved as one body. The undoped stacks' and crystalline oxides' values were calculated beforehand in the DFT code, with the same PAW files. A threshold shift is the vacuum step of a blank, which is the same stack with a layer of HfO₂, less this stack's. The blank's layer has as many cations as this one. What HSE06 adds to the blank is taken from a blank with eight. No cell was tested for whether bonds still join the silica to the hafnia.", "check_against_measurements": "At this dose the method failed its check. With La, Al and Y, mean shifts from the blank were 0.37 V off, where predicting no shift gives 0.29, though the three came out in the measured order. From the stack with no layer, which wasn't the check's zero, they were 0.20 V off. The measured values were interpolated or scaled from other doses, and the other elements and quantities are unchecked at this one. No measured shift was compared for Sn.", "limits": "There is no silicon channel, gate metal or fixed charge, and the layer was put at the interface by hand. The potentials have no explicit long-range electrostatics. PET-MAD's energies favour large dipoles more than r²SCAN's do, so it probably exaggerates differences between layers. The slab's free faces can set its gap. The melt's height is fixed by an assumed volume for each oxide, which the added thickness mostly repeats.", "note": "This is one small glass. Its step scatters from glass to glass by 0.6 to 1.2 V, depending on the layer, so only the mean of many is a prediction. A state's shares are as the DFT code divides it among the atoms, and another division would give other shares.", "zero_of_the_shifts": "The blank only adds HfO₂ to HfO₂, which should shift nothing, yet its vacuum step lies 0.41 ± 0.05 V from that of the stack with no layer, for an unknown cause. So the zero of these shifts is unsure by about that much, and those from the blank were mostly more negative than the measured ones.", "threshold_shift_of_all_cells_V": {"mean": 0.073, "standard_error": 0.07, "cells": 122, "mean_from_the_stack_with_no_layer": 0.473}, "r2SCAN": {"vacuum_step_hafnia_less_silica_eV": -1.945, "slab_gap_eV": 2.739, "highest_filled_state_shares": {"O": 0.95, "Si": 0.0, "Hf": 0.02, "Sn": 0.03}, "lowest_empty_state_shares": {"O": 0.6, "Si": 0.05, "Hf": 0.02, "Sn": 0.34}, "threshold_shift_V": 0.141, "largest_force_left_eV_per_angstrom": 0.089, "dopants": {"Sn": {"effective_coordination_number": 4.62, "oxygen_bond_angstrom": 2.001, "share_of_its_oxygens_on_Si": 0.36, "share_of_its_oxygens_on_Hf": 0.5}}, "Si_O_Si_bridges": 40, "oxygens_on_one_Si": 16, "O_O_bonds": 0}, "structure_from_the_learned_potentials": {"cell_angstrom": [10.5, 10.5, 31.0], "elements": "O O Si O O O O O O Si Si O Si Si Si O O O Si O O O Si O O O Si Si O O Si O O O Si O Si O O Si O O O O O Si O Si O Si Si O O Si Si Si O O O O O Si O O O O Si Si O O O O Hf Hf O Hf O O Hf O Hf O O Hf Hf O Hf O Hf O O O O O O Hf O O O O O Hf O Hf O O Hf Hf O O Hf O O O O O O O O O Hf O O O O Hf O O Hf Hf Hf O O Hf O Hf Hf O O O O O Hf O O O O Sn Sn O Sn Sn O O O O O O O O O O Sn O O O Sn O O Sn Sn Sn O Sn O O O Sn O Sn", "tags": "100001000111110101000100000111101001000111011101100111001001000100101010111212121111222121222211111122111121212122212122121122121111222222221122111111111111111111111111111111111111", "positions_angstrom": [[5.473, 4.34, 10.313], [2.27, 1.735, 8.52], [4.449, 5.534, 6.322], [8.019, 7.15, 5.33], [8.524, 3.012, 6.554], [10.052, 7.569, 10.125], [5.318, 6.712, 5.581], [0.569, 9.319, 8.77], [6.514, 10.289, 7.82], [2.939, 0.768, 9.677], [6.484, 7.565, 15.198], [5.829, 8.582, 9.884], [9.62, 1.503, 14.179], [0.906, 4.236, 11.701], [6.81, 8.898, 8.637], [7.944, 8.092, 15.666], [5.598, 1.404, 5.957], [8.302, 9.112, 9.228], [6.651, 0.181, 6.222], [6.735, 7.722, 7.527], [9.37, 0.597, 7.973], [6.337, 4.755, 12.84], [8.494, 4.187, 7.667], [1.124, 5.967, 8.445], [9.398, 8.479, 7.02], [2.342, 7.92, 7.298], [1.857, 1.486, 6.932], [9.24, 2.977, 10.249], [4.409, 1.131, 10.274], [10.067, 7.528, 12.756], [8.194, 0.464, 11.598], [7.057, 4.287, 8.367], [2.53, 4.548, 11.428], [2.818, 5.676, 6.228], [5.484, 4.293, 8.712], [0.674, 4.559, 13.24], [4.62, 2.615, 6.455], [8.17, 0.663, 5.785], [8.886, 5.684, 7.25], [9.217, 7.977, 11.467], [4.586, 6.558, 11.391], [8.054, 3.872, 10.963], [1.88, 10.378, 6.7], [9.034, 9.589, 11.61], [9.317, 3.017, 14.658], [0.745, 6.502, 9.934], [4.791, 5.529, 7.917], [3.074, 6.115, 11.675], [4.129, 0.666, 12.838], [1.972, 9.331, 7.933], [1.638, 6.504, 6.979], [8.578, 1.458, 10.355], [6.006, 8.103, 13.739], [6.514, 3.877, 11.488], [9.27, 1.555, 6.65], [6.573, 7.714, 5.908], [2.09, 7.025, 10.705], [0.367, 1.914, 6.373], [4.869, 4.063, 5.722], [8.638, 1.241, 12.92], [4.868, 2.918, 8.056], [9.285, 6.987, 6.368], [3.149, 9.836, 8.925], [6.554, 0.018, 11.67], [9.59, 3.572, 8.695], [6.321, 9.27, 5.435], [5.215, 1.041, 11.685], [9.541, 9.507, 8.276], [0.135, 2.898, 11.139], [3.066, 2.214, 6.135], [0.124, 5.286, 10.765], [0.346, 6.641, 5.977], [3.123, 6.676, 20.174], [8.313, 4.19, 21.626], [10.216, 0.36, 21.761], [3.124, 0.677, 24.133], [8.376, 8.008, 19.992], [8.374, 9.769, 23.654], [4.856, 9.469, 21.499], [6.623, 7.364, 25.668], [8.487, 4.512, 18.134], [6.642, 3.086, 21.957], [10.178, 5.649, 21.953], [4.882, 4.176, 21.621], [10.124, 5.925, 24.144], [3.12, 4.551, 25.618], [8.378, 3.26, 25.241], [0.696, 1.312, 13.79], [4.876, 8.512, 25.239], [5.049, 0.141, 19.776], [1.376, 7.041, 23.852], [4.873, 1.796, 23.848], [4.875, 7.043, 23.85], [3.122, 9.801, 25.601], [2.962, 2.612, 18.396], [8.405, 9.466, 21.483], [1.446, 5.29, 19.912], [3.228, 0.401, 21.988], [3.156, 3.147, 21.767], [10.195, 8.36, 21.69], [10.123, 7.363, 25.667], [3.124, 5.924, 24.145], [3.178, 8.289, 21.531], [1.296, 4.076, 21.627], [8.37, 5.475, 20.068], [6.519, 0.346, 22.037], [6.623, 5.927, 24.142], [9.914, 1.768, 19.963], [10.128, 2.111, 25.661], [3.002, 5.662, 21.975], [8.374, 8.515, 25.239], [6.287, 0.135, 17.136], [8.379, 4.519, 23.662], [1.378, 1.795, 23.842], [1.37, 9.767, 23.654], [10.436, 0.532, 18.543], [6.626, 9.807, 25.611], [4.944, 8.015, 19.478], [4.88, 9.768, 23.655], [10.129, 4.553, 25.619], [1.428, 9.499, 21.506], [3.124, 2.107, 25.668], [6.675, 5.672, 22.006], [7.476, 3.096, 17.182], [4.87, 4.517, 23.662], [4.874, 3.26, 25.243], [4.871, 5.604, 20.226], [6.625, 4.554, 25.613], [10.085, 6.86, 20.251], [4.959, 9.442, 17.95], [6.644, 6.775, 20.237], [3.131, 9.658, 17.455], [8.373, 7.044, 23.85], [10.126, 0.676, 24.135], [6.624, 2.114, 25.664], [1.374, 8.511, 25.239], [6.624, 0.678, 24.136], [3.127, 7.361, 25.67], [10.124, 9.805, 25.61], [8.376, 1.795, 23.848], [1.285, 2.434, 20.394], [10.236, 3.525, 18.543], [1.377, 3.26, 25.24], [1.374, 4.516, 23.659], [2.785, 6.482, 13.227], [8.979, 5.256, 16.214], [6.533, 8.347, 21.625], [1.236, 7.533, 13.714], [1.269, 9.635, 18.162], [1.305, 8.028, 19.692], [6.005, 7.857, 11.735], [4.988, 5.819, 17.162], [7.809, 7.195, 11.503], [9.948, 3.098, 21.754], [6.437, 5.94, 15.35], [0.283, 8.782, 16.712], [1.894, 0.649, 10.922], [6.366, 2.191, 14.676], [6.667, 5.838, 18.25], [5.977, 2.423, 11.921], [9.022, 0.608, 15.419], [4.997, 2.709, 20.097], [2.146, 0.402, 12.832], [4.571, 4.29, 15.993], [5.371, 7.854, 16.483], [8.091, 2.943, 19.822], [7.393, 1.427, 16.179], [2.134, 10.437, 19.85], [9.829, 6.384, 18.267], [1.714, 4.087, 18.161], [3.167, 1.696, 20.183], [6.599, 1.61, 20.433], [2.072, 9.258, 13.821], [9.548, 7.276, 16.513], [3.231, 5.889, 18.139], [1.509, 4.104, 16.234], [8.173, 0.397, 20.077], [0.01, 4.512, 15.09], [0.446, 6.557, 15.206], [6.024, 4.095, 14.678]]}, "structure_after_r2SCAN": {"cell_angstrom": [10.5, 10.5, 31.0], "elements": "O O Si O O O O O O Si Si O Si Si Si O O O Si O O O Si O O O Si Si O O Si O O O Si O Si O O Si O O O O O Si O Si O Si Si O O Si Si Si O O O O O Si O O O O Si Si O O O O Hf Hf O Hf O O Hf O Hf O O Hf Hf O Hf O Hf O O O O O O Hf O O O O O Hf O Hf O O Hf Hf O O Hf O O O O O O O O O Hf O O O O Hf O O Hf Hf Hf O O Hf O Hf Hf O O O O O Hf O O O O Sn Sn O Sn Sn O O O O O O O O O O Sn O O O Sn O O Sn Sn Sn O Sn O O O Sn O Sn", "tags": "100001000111110101000100000111101001000111011101100111001001000100101010111212121111222121222211111122111121212122212122121122121111222222221122111111111111111111111111111111111111", "positions_angstrom": [[5.524, 4.377, 10.315], [2.27, 1.735, 8.52], [4.449, 5.534, 6.322], [8.019, 7.15, 5.33], [8.524, 3.012, 6.554], [10.071, 7.56, 10.124], [5.318, 6.712, 5.581], [0.569, 9.319, 8.77], [6.514, 10.289, 7.82], [2.971, 0.774, 9.664], [6.489, 7.694, 15.05], [5.818, 8.604, 9.867], [9.702, 1.486, 14.133], [1.026, 4.176, 11.584], [6.81, 8.898, 8.637], [7.968, 8.21, 15.453], [5.598, 1.404, 5.957], [8.302, 9.101, 9.225], [6.651, 0.181, 6.222], [6.735, 7.722, 7.527], [9.37, 0.597, 7.973], [6.437, 4.734, 12.854], [8.494, 4.187, 7.667], [1.124, 5.967, 8.445], [9.398, 8.479, 7.02], [2.342, 7.92, 7.298], [1.857, 1.486, 6.932], [9.272, 2.986, 10.228], [4.451, 1.124, 10.242], [10.183, 7.658, 12.752], [8.231, 0.49, 11.56], [7.057, 4.287, 8.367], [2.625, 4.535, 11.252], [2.818, 5.676, 6.228], [5.484, 4.293, 8.712], [0.894, 4.306, 13.154], [4.62, 2.615, 6.455], [8.17, 0.663, 5.785], [8.886, 5.684, 7.25], [9.278, 8.031, 11.466], [4.651, 6.569, 11.349], [8.147, 3.93, 10.96], [1.88, 10.378, 6.7], [9.107, 9.64, 11.549], [9.405, 3.007, 14.596], [0.773, 6.508, 9.937], [4.791, 5.529, 7.917], [3.146, 6.09, 11.586], [4.233, 0.801, 12.83], [1.972, 9.331, 7.933], [1.638, 6.504, 6.979], [8.58, 1.49, 10.321], [5.955, 8.266, 13.633], [6.597, 3.915, 11.469], [9.27, 1.555, 6.65], [6.573, 7.714, 5.908], [2.134, 7.041, 10.678], [0.367, 1.914, 6.373], [4.869, 4.063, 5.722], [8.716, 1.258, 12.876], [4.868, 2.918, 8.056], [9.285, 6.987, 6.368], [3.149, 9.836, 8.925], [6.608, 0.016, 11.636], [9.59, 3.572, 8.695], [6.321, 9.27, 5.435], [5.298, 1.079, 11.631], [9.541, 9.507, 8.276], [0.221, 2.872, 11.009], [3.066, 2.214, 6.135], [0.184, 5.306, 10.81], [0.346, 6.641, 5.977], [3.122, 6.823, 19.867], [8.307, 4.318, 21.313], [10.235, 0.495, 21.425], [3.13, 0.807, 23.814], [8.375, 8.155, 19.696], [8.38, 9.898, 23.335], [4.849, 9.591, 21.211], [6.629, 7.493, 25.349], [8.467, 4.7, 17.819], [6.656, 3.211, 21.629], [10.19, 5.775, 21.643], [4.876, 4.31, 21.306], [10.13, 6.054, 23.825], [3.126, 4.68, 25.299], [8.384, 3.39, 24.922], [0.774, 1.192, 13.832], [4.882, 8.641, 24.92], [4.998, 0.299, 19.516], [1.382, 7.17, 23.533], [4.879, 1.925, 23.529], [4.881, 7.172, 23.531], [3.128, 9.93, 25.282], [3.024, 2.689, 18.086], [8.413, 9.608, 21.176], [1.434, 5.426, 19.596], [3.214, 0.535, 21.677], [3.143, 3.277, 21.444], [10.199, 8.485, 21.382], [10.129, 7.492, 25.348], [3.13, 6.053, 23.826], [3.162, 8.425, 21.229], [1.291, 4.217, 21.313], [8.39, 5.617, 19.773], [6.526, 0.485, 21.716], [6.629, 6.057, 23.822], [9.9, 1.914, 19.601], [10.134, 2.24, 25.342], [2.991, 5.784, 21.654], [8.38, 8.644, 24.92], [6.366, 0.292, 17.074], [8.385, 4.649, 23.342], [1.384, 1.924, 23.523], [1.376, 9.896, 23.335], [10.443, 0.663, 18.203], [6.632, 9.936, 25.292], [4.935, 8.182, 19.225], [4.886, 9.897, 23.336], [10.135, 4.682, 25.3], [1.418, 9.639, 21.194], [3.13, 2.237, 25.349], [6.683, 5.799, 21.689], [7.368, 3.402, 16.633], [4.876, 4.646, 23.343], [4.88, 3.389, 24.924], [4.868, 5.752, 19.929], [6.631, 4.683, 25.294], [10.083, 6.998, 19.944], [4.945, 9.591, 17.697], [6.653, 6.921, 19.95], [3.14, 9.836, 17.135], [8.379, 7.173, 23.531], [10.132, 0.805, 23.816], [6.63, 2.243, 25.345], [1.38, 8.64, 24.92], [6.63, 0.807, 23.817], [3.133, 7.49, 25.351], [10.13, 9.934, 25.29], [8.382, 1.924, 23.529], [1.29, 2.622, 20.0], [10.194, 3.653, 18.199], [1.383, 3.389, 24.921], [1.38, 4.645, 23.34], [2.828, 6.378, 13.15], [9.004, 5.378, 15.885], [6.542, 8.491, 21.33], [1.413, 7.603, 13.603], [1.285, 9.775, 17.835], [1.289, 8.171, 19.354], [6.044, 7.891, 11.686], [4.979, 5.942, 16.916], [7.87, 7.254, 11.578], [9.934, 3.22, 21.387], [6.397, 6.077, 15.209], [0.381, 8.866, 16.363], [1.948, 0.658, 10.926], [6.318, 2.137, 14.487], [6.673, 5.973, 17.997], [6.128, 2.419, 11.788], [9.059, 0.621, 15.376], [4.994, 2.856, 19.805], [2.285, 0.476, 12.826], [4.626, 4.332, 15.865], [5.391, 8.021, 16.314], [8.041, 3.079, 19.403], [7.407, 1.495, 15.966], [2.126, 10.571, 19.539], [9.762, 6.527, 17.956], [1.723, 4.125, 17.938], [3.18, 1.811, 19.885], [6.588, 1.743, 20.109], [2.411, 9.232, 13.624], [9.61, 7.384, 16.177], [3.227, 6.064, 17.858], [1.589, 4.122, 16.024], [8.187, 0.556, 19.781], [0.089, 4.541, 14.902], [0.596, 6.566, 15.044], [6.233, 4.086, 14.733]]}, "run_times": ["melt and quench of 2 cells with the learned potential PET-MAD, 64 runs (180 atoms): 2,368 to 6,278 s each on 4 vCPUs (AMD EPYC, Intel Xeon).", "r²SCAN relaxation, 126 runs (180 atoms): 95 to 953 s each on 16 vCPUs (AMD EPYC, Intel Xeon).", "HSE06 single point, 4 runs (180 atoms): 495 to 912 s each on 16 vCPUs (AMD EPYC, Intel Xeon)."]}